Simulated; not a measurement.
{"formula": "Rb2SnBr6", "space_group": "Fm-3m", "property": "Seebeck coefficient against doping and temperature", "of": {"carriers": "holes"}, "method": {"name": "Boltzmann equation at a constant relaxation time, on HSE06's bands with spin–orbit coupling, as our own script fitted them to its levels and r²SCAN's", "program": "The DFT code and BoltzTraP2 26.3.1", "known_error": "In our only tests with gaps over 1 eV in r²SCAN, on three oxides and TiCoSb, whose gaps reach 2.2 eV, it fell short of all 14 measured coefficients, typically by a third."}, "notes": ["BoltzTraP2 interpolated the bands from 43 k-points that symmetry leaves distinct, and misses further points near the edges by about 1 meV.", "Each mass is that of one parabolic band with as many holes and the same conductivity or Seebeck coefficient.", "While one sign of carrier conducts, the coefficient depends on how the relaxation time changes with energy, and not on its length. The second set of values has scattering in proportion to the density of states, which in doped crystals missed measurements by more, nearly always falling short, and sometimes had the wrong sign.", "Doping only moves the Fermi level in the static crystal's bands, which is crude at 10²¹ per cm³. Phonon drag and polarons are left out, and whether the crystal can be so doped or so heated isn't calculated.", "The remaining notes are on the crystal's structure and ground state.", "The gap of a halide in r²SCAN+rVV10 is typically 25 to 35% too narrow, by our tests."], "caution": "Some of these results are doubtful; see the notes after them.", "values": {"net_doping_per_cm3": [1e+18, 1e+19, 1e+20, 1e+21], "seebeck_coefficient_microvolt_per_K": {"300 K": [596, 400, 217, 96], "600 K": [715, 517, 323, 147], "900 K": [766, 568, 371, 180]}, "seebeck_coefficient_with_scattering_by_density_of_states_microvolt_per_K": {"300 K": [513, 317, 135, 36], "600 K": [625, 428, 235, 81], "900 K": [692, 494, 298, 121]}, "conductivity_over_relaxation_time_1e18_per_ohm_m_s": {"300 K": [0.021, 0.21, 2.0, 16], "600 K": [0.016, 0.16, 1.6, 14], "900 K": [0.013, 0.13, 1.3, 12]}, "fermi_level_below_the_valence_band_top_eV": {"300 K": [-0.11, -0.05, 0.02, 0.12], "600 K": [-0.29, -0.18, -0.05, 0.1], "900 K": [-0.51, -0.33, -0.15, 0.05]}, "conductivity_mass_in_electron_masses": {"300 K": [1.3, 1.3, 1.4, 1.7], "600 K": [1.7, 1.7, 1.8, 2.0], "900 K": [2.2, 2.2, 2.2, 2.4]}, "seebeck_mass_in_electron_masses": {"300 K": [2.2, 2.2, 2.4, 3.4], "600 K": [2.8, 2.8, 2.8, 3.0], "900 K": [2.8, 2.8, 2.8, 2.7]}, "highest_power_factor_over_relaxation_time_1e10_W_per_m_K2_s": {"300 K": 15, "600 K": 30, "900 K": 37}, "doping_at_that_power_factor_per_cm3": {"300 K": 9e+20, "600 K": 8e+20, "900 K": 1e+21}, "seebeck_coefficient_at_that_power_factor_microvolt_per_K": {"300 K": 100, "600 K": 161, "900 K": 180}, "gap_of_these_bands_eV": 2.13}, "structure": {"cell": {"a": 10.588}, "sites": [["Rb", "8c", 0.25, 0.25, 0.25], ["Sn", "4a", 0, 0, 0], ["Br", "24e", 0.2468, 0, 0]], "relaxed_in": "r²SCAN+rVV10", "starting_structure": "a calculated one from the Materials Project"}, "ground_state": {"method": "r²SCAN+rVV10", "program": "dft", "energy_above_hull_meV_per_atom": 0, "magnetic_order": "none"}, "notes_on_the_results": {"notes": ["The bands are r²SCAN's, corrected by a fit to HSE06's own levels at 44 k-points. Near the edges the fit misses a point that is left out of it by about 6 meV, on average.", "The bands have a gap of 2.13 eV, against a gap of 1.49 eV in r²SCAN with spin–orbit coupling.", "Within 0.3 eV of their top, the valence bands have maxima at Γ (one valley, shared by 2 bands).", "The highest power factor is sought among the dopings of 10¹⁷ to 10²¹ per cm³ that give the coefficient the carriers' own sign, and leave the Fermi level within 0.5 eV of the gap. At 900 K it is still rising at one of those limits."]}, "run_times": {"this_property": ["r²SCAN single point, 2 runs (9 atoms): 6 s (3×3×3 k-mesh) and 6 s (5×5×5 k-mesh) on 4 vCPUs (AMD EPYC).", "r²SCAN single point with band energies, 2 runs (9 atoms, 3×3×3 k-mesh): 4 s (bands at 2 k-points) and 7 s (bands at 20 k-points) on 4 vCPUs (AMD EPYC).", "r²SCAN+SOC single point with band energies, 3 runs (9 atoms, 3×3×3 k-mesh): from 9 s (bands at 3 k-points) to 14 s (bands at 10 k-points) on 4 vCPUs (AMD EPYC), summing to 36 s.", "r²SCAN+SOC single point with band energies (9 atoms, 3×3×3 k-mesh, bands at 51 k-points): 15 s on 16 vCPUs (AMD EPYC).", "Gaussian-process model of a hybrid's correction to the bands, 3 runs: 1 s each on 4 vCPUs (Intel Xeon), summing to 3 s.", "HSE06+SOC single point with band energies, 2 runs (9 atoms, 16 k-points, light settings): 50 s (bands at 14 k-points) and 88 s (bands at 27 k-points) on 16 vCPUs (AMD EPYC).", "BoltzTraP2, band interpolation and Boltzmann transport (9 atoms, 12 bands, 43 irreducible k-points): 4 s on 4 vCPUs (Intel Xeon).", "BoltzTraP2, band interpolation and search for valleys (9 atoms, 12 bands, 43 irreducible k-points): 2 s on 4 vCPUs (Intel Xeon).", "Together these used 45 vCPU-minutes."]}}